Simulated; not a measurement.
{"reaction": "IrF3 → IrF2 + F", "what": "Loss of F from iridium trifluoride as a radical, in the gas", "about": "Each species is calculated as one uncharged molecule in vacuum, in its lowest form found, whatever its form in a real solid, liquid or vapour. Molecules are chosen to fill series, and some have never been made.", "series": ["Loss of F from MF3 as a radical, in the gas", "Loss of X from IrX3 as a radical, in the gas", "Loss of F from IrFₙ as a radical, in the gas"], "method": {"program": "The DFT code, in Gaussian basis sets, with all electrons and scalar relativity (X2C).", "structures": "Shapes, conformers and spins were searched with the learned potential OrbMol-v2. The lowest few of each spin were then relaxed in PBE0-D3(BJ), which also gave the harmonic vibrations. That used x2c-TZVPPall on C and H, and the energies' basis on other atoms.", "energies": "Single points on those structures, each with a search for lower electronic states, in x2c-TZVPPall (quadruple zeta from K on) with added diffuse functions, and with no counterpoise correction. Open shells are unrestricted, and so is a singlet where that lowers it. Each species has the spin that is lowest in ωB97M-V, which is the main method. ωB97M(2) is a double hybrid. Its second-order term can fail badly for a partly filled d shell, above all in the first row.", "CCSD(T)": "On restricted Hartree–Fock orbitals, in x2c-TZVPPall, plus MP2's change on going to x2c-QZVPPall with added diffuse functions. Hf to Hg instead have cc-pwCVTZ-PP and cc-pwCVQZ-PP, with core potentials. The valence is correlated, with any shells just under it, and the rest is frozen. It isn't extrapolated to a complete basis. Where CCSD(T)'s reference wasn't Hartree–Fock's lowest determinant, both runs of MP2 kept that reference, by maximum overlap. ", "thermal_terms": "An ideal gas at 1 bar, of rigid rotors with PBE0-D3(BJ)'s unscaled harmonic vibrations. The entropy of modes under about 100 cm⁻¹ is damped by Grimme's formula. Only one conformer counts, so entropies and free energies of floppy molecules are rough. All the methods share these terms, and the spin–orbit shift.", "charges_and_bond_orders": "Intrinsic charges and spin populations come from the DFT code's own form of intrinsic atomic orbitals, and bond orders are Wiberg–Mayer indices in similar orbitals.", "spin_orbit_coupling": "Its shift is that of self-consistent two-component PBE0, in a triple-zeta basis with spin–orbit core potentials on heavy atoms. A light degenerate radical has its first-order lowering instead, and a free F, Cl or Br atom has its hydride's shift plus that lowering (an atom's from the DFT code's built-in PBE atom)."}, "check_against_measurements": "This reaction counts as unchecked, as the check had too few cases like it. On 30 measured transition metals' bond enthalpies (nearly all to F, Cl or methyl, and none of them to Zr or Hf), ωB97M-V is off by a mean of 18 kJ/mol (4.8%), and passes the marks that were set beforehand.", "check_of_the_search": "Of 139 random reactions that were searched again, with 2.5 times the effort and other random starts, 0 of 263 species and 2 of 32 saddles came out over 4 kJ/mol lower. The largest fall in a barrier was 41 kJ/mol (13%). The reaction enthalpies moved by a mean of 0.1 kJ/mol (0.04%). That leaves out 1 whose repeat hadn't ended.", "doubts": ["Some of these results are doubtful; see the notes after them."], "products_less_reactants": {"enthalpy_at_298_K_kJ_per_mol": {"ωB97M-V": 293.1, "PBE0-D3(BJ)": 301.8, "r²SCAN-D4": 325.5, "ωB97M(2)": 302.2, "CCSD(T)": 291.9}, "agreement": "The 5 values agree on its sign. They span 34 kJ/mol, or 11% of ωB97M-V's.", "its_parts_kJ_per_mol": {"ωB97M-V electronic energy": 303.3, "spin–orbit shift": -8.4, "PBE0-D3(BJ) zero-point energy": -5.2, "heating to 298 K": 3.3}, "PBE0-D3(BJ)_entropy_at_298_K_J_per_mol_K": 110, "ωB97M-V_Gibbs_energy_at_1_bar_kJ_per_mol": {"298 K": 260, "500 K": 238, "700 K": 214}, "D3(BJ)_dispersion's_part_of_PBE0's_value_kJ_per_mol": 1.5}, "the_broken_bond_in_PBE0-D3(BJ)": {"ligand": "F", "distances_Å": {"Ir–F": 1.843}, "bond_order": 0.82, "relaxed_force_constant_N_per_m": 472, "ligand's_intrinsic_charge_e": -0.44, "ligand's_Bader_charge_e": -0.5, "electronic_energy_to_part_the_unrelaxed_fragments_kJ_per_mol": 321, "their_relaxation_afterwards_kJ_per_mol": {"the rest": -8, "the ligand": 0}}, "ceilings_on_the_rate": {"method": "A rough ceiling, as no path was searched: the equilibrium constant, times the rate at which the two products would rejoin if every collision of hard spheres 5 Å across did so, and at most kT/h. A barrier to rejoining, a change of spin or the need to line up makes the real rate lower, perhaps by powers of ten. It's the forward rate alone, in the high-pressure limit, so a small molecule at a reactor's pressure can be far slower, and a surface far faster. The rates aren't checked against measurements, and an error of 10 kJ/mol changes one 8-fold at 300 °C. The methods share their entropies, whose error can be tenfold too, and isn't in the spread.", "200 °C": {"log10_of_the_rate_per_s": {"ωB97M-V": -16.6, "PBE0-D3(BJ)": -17.6, "r²SCAN-D4": -20.2, "ωB97M(2)": -17.6, "CCSD(T)": -16.5}, "spread_across_methods_in_powers_of_ten": 3.7, "in_ωB97M-V": {"set_by": "the products' parting", "ΔH_kJ_per_mol": 294, "log10_of_the_prefactor_of_exp(−ΔH/RT)_per_s": 15.9}}, "300 °C": {"log10_of_the_rate_per_s": {"ωB97M-V": -11.0, "PBE0-D3(BJ)": -11.8, "r²SCAN-D4": -13.9, "ωB97M(2)": -11.8, "CCSD(T)": -10.9}, "spread_across_methods_in_powers_of_ten": 3.1, "in_ωB97M-V": {"set_by": "the products' parting", "ΔH_kJ_per_mol": 294, "log10_of_the_prefactor_of_exp(−ΔH/RT)_per_s": 15.9}}, "400 °C": {"log10_of_the_rate_per_s": {"ωB97M-V": -7.0, "PBE0-D3(BJ)": -7.7, "r²SCAN-D4": -9.5, "ωB97M(2)": -7.7, "CCSD(T)": -6.9}, "spread_across_methods_in_powers_of_ten": 2.6, "in_ωB97M-V": {"set_by": "the products' parting", "ΔH_kJ_per_mol": 295, "log10_of_the_prefactor_of_exp(−ΔH/RT)_per_s": 15.9}}}, "species": [{"species": "IrF3", "name": "iridium trifluoride", "formula": "F3Ir", "spin": "triplet", "⟨S²⟩_in_ωB97M-V": 2.015, "spins_tried": ["singlet", "triplet", "quintet"], "electronic_energies_of_other_low_spins_over_this_one_kJ_per_mol": {"broken-symmetry singlet (a mixture of spins, with ⟨S²⟩ = 1.00 in ωB97M-V)": {"ωB97M-V": 34.5, "PBE0-D3(BJ)": 34.4, "r²SCAN-D4": 33.3, "ωB97M(2)": 34.2}}, "starts_relaxed": {"by the learned potential": 54, "by DFT, until clearly higher": 15}, "in_PBE0-D3(BJ)": {"bonds_to_the_centre": [{"ligand": "F", "count": 2, "distances_Å": {"Ir–F": 1.83}, "bond_order": 0.75, "relaxed_force_constant_N_per_m": 513, "ligand's_intrinsic_charge_e": -0.48}, {"ligand": "F", "count": 1, "distances_Å": {"Ir–F": 1.843}, "bond_order": 0.82, "relaxed_force_constant_N_per_m": 472, "ligand's_intrinsic_charge_e": -0.44}], "angles_degrees": {"F–Ir–F": [98, 165]}, "centre's_charge_e": {"intrinsic": 1.41, "Bader": 1.62}, "centre's_intrinsic_spin_population": 1.55, "dipole_moment_D": 2.08, "highest_filled_level_eV": -8.54, "orbital_gap_eV": 3.99, "zero_point_energy_kJ_per_mol": 15.6, "entropy_at_298_K_J_per_mol_K": 323, "strongest_harmonic_infrared_bands_[cm⁻¹,km/mol]": [[121, 5], [193, 13], [674, 64], [711, 215]], "atoms_Å": "Ir 0.000 0.000 0.000; F 1.019 -0.433 -1.457; F 0.037 1.831 -0.209; F -1.029 -0.052 1.512"}}, {"species": "IrF2", "name": "iridium difluoride", "formula": "F2Ir", "spin": "quartet", "⟨S²⟩_in_ωB97M-V": 3.756, "spins_tried": ["doublet", "quartet"], "electronic_energies_of_other_low_spins_over_this_one_kJ_per_mol": {"broken-symmetry doublet (a mixture of spins, with ⟨S²⟩ = 1.76 in ωB97M-V)": {"ωB97M-V": 38.2, "PBE0-D3(BJ)": 32.8, "r²SCAN-D4": 36.2, "ωB97M(2)": 38.2}}, "starts_relaxed": {"by the learned potential": 18, "by DFT, until clearly higher": 6}, "in_PBE0-D3(BJ)": {"bonds_to_the_centre": [{"ligand": "F", "count": 2, "distances_Å": {"Ir–F": 1.836}, "bond_order": 0.74, "relaxed_force_constant_N_per_m": 498, "ligand's_intrinsic_charge_e": -0.52}], "angles_degrees": {"F–Ir–F": [180]}, "centre's_charge_e": {"intrinsic": 1.03, "Bader": 1.2}, "centre's_intrinsic_spin_population": 2.61, "dipole_moment_D": 0.0, "highest_filled_level_eV": -7.79, "orbital_gap_eV": 2.87, "zero_point_energy_kJ_per_mol": 10.4, "entropy_at_298_K_J_per_mol_K": 275, "strongest_harmonic_infrared_bands_[cm⁻¹,km/mol]": [[173, 12], [700, 230]], "atoms_Å": "Ir 0.000 0.000 0.000; F -0.983 -1.484 -0.450; F 0.984 1.484 0.450"}}, {"species": "F", "name": "fluorine atom", "formula": "F", "smiles": "[F]", "spin": "doublet", "⟨S²⟩_in_ωB97M-V": 0.752}], "notes_on_the_results": {"doubts": ["The DFT code warned of IrF3 in CCSD(T) (reference not lowest), so that method's value is less sure."]}, "run_times": ["search over shapes, conformers and spins, with the learned potential OrbMol-v2, 2 runs (3 to 4 atoms): 14 to 22 s each on 4 vCPUs (AMD EPYC).", "PBE0-D3(BJ) relaxations and vibrations, in the DFT code, 3 runs (1 to 4 atoms): 4 to 2,035 s each on 4 vCPUs (AMD EPYC).", "single points in four functionals, with PBE0's charges and bond orders, in the DFT code, 5 runs (1 to 4 atoms): 3 to 267 s each on 4 vCPUs (AMD EPYC).", "PBE0 single points without and with spin–orbit coupling, in the DFT code, 3 runs (2 to 4 atoms): 3 to 40 s each on 4 vCPUs (AMD EPYC).", "CCSD(T) in a triple-zeta basis, and MP2 in a quadruple-zeta one, in the DFT code, 3 runs (3 to 4 atoms): 77 to 276 s each on 8 vCPUs (AMD EPYC).", "CCSD(T) in a triple-zeta basis, and MP2 in a quadruple-zeta one, in the DFT code (1 atoms): 4 s on 4 vCPUs (AMD EPYC).", "PBE0-D3(BJ) single points of the two unrelaxed fragments, in the DFT code (3 atoms): 13 s on 4 vCPUs (AMD EPYC)."]}